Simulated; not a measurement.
{"formula": "LaCu2As2O4Te2", "space_group": "C2/m", "property": "magnetic ground state among collinear orders", "method": {"name": "r²SCAN", "program": "dft", "known_error": "On oxides and halides that come out as metals without a U in our tests, it told rightly whether a magnet has a net moment or is an antiferromagnet in 25 of 44, and gave moments to 32 of 38 that have no magnetic order. Its competing phases and elements may have used any of our builds. Put on one zero, their energies agreed within 0.13 meV per atom in nine of ten, but about one magnetic run in fifty ended in another state."}, "notes": ["The values leave out spin–orbit coupling."], "structure": {"cell": {"a": 5.875, "b": 5.88, "c": 12.494, "beta": 97.83}, "sites": [["La", "2a", 0, 0, 0], ["Cu", "4h", 0, 0.2781, 0.5], ["As", "4i", 0.4678, 0, 0.1902], ["O", "8j", 0.1668, 0.2816, 0.8875], ["Te", "4i", 0.1929, 0, 0.3734]], "relaxed_in": "r²SCAN", "starting_structure": "a calculated one from the Alexandria database"}, "values": {"magnetic_order": "none", "kind_of_order_is_decided_in_this_method": true, "net_moment_μB_per_formula_unit": 0.0}, "ground_state": {"method": "r²SCAN", "program": "dft", "energy_above_hull_meV_per_atom": 79}, "notes_on_the_results": {"notes": ["No lower state came from starting with parallel spins.", "The ground state's Fermi level lies about 0.6 eV below a gap of about 0.7 eV, with 1 hole between them for every 11 atoms."]}}